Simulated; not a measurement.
{"defect": "interstitial F", "place": "2.0 Å from the electrode's outer plane at interface 1", "stack": "amorphous Al₂O₃ between TaN(001) electrodes with 4.8 more O per nm²", "series": ["Interstitial F, in a stack of amorphous Al₂O₃ between TaN(001) electrodes with 4.8 more O per nm², by its depth", "Interstitials at interface 1, in a stack of amorphous Al₂O₃ between TaN(001) electrodes with 4.8 more O per nm², by the element", "Interstitial F at the interface, for amorphous Al₂O₃ between electrodes, by the electrode"], "model": "The clean cell has 327 atoms and an area of 126 Å², with sides of 11.2 and 11.2 Å. It repeats the electrode and the oxide with no vacuum, so it's a shorted capacitor with two interfaces, whose outer planes of metal are 19.5 Å apart. The electrode is 5 atomic planes of stoichiometric rock-salt TaN(001). It has r²SCAN's lattice. The oxide has 6 O atoms beyond its formula for each interface. So thin a glass lies partly in layers along the electrodes. In r²SCAN this glass's bands lie about 0.4 eV higher in its middle than near its faces, which a charged defect feels, and which the given edges average out. The learned potential PET-MAD melted the oxide and cooled it over 19 ps to its bulk's density, with springs that kept the electrode whole and the layers from mixing. r²SCAN took the lowest of 3 such stacks, tried 28 local disturbances on it (none of the last round lowered it by over 0.06 eV), and relaxed its atoms and period. It is one model, and a real interface has many structures. A barrier comes from a straight line through the oxide's inner potentials, extended towards the metal, though in a glass they can bend. ", "method": "Plane-wave PAW DFT, with waves that fade out about a cutoff of 510 eV and end at 561, a shifted 2×2×1 k-mesh and 0.2 eV of Gaussian smearing, extrapolated to none. The meta-GGA r²SCAN relaxed all the atoms. The screened hybrid HSE06, the meta-GGA LAK and the GGA PBEsol are single points on its structures. Each functional's last run had a search for lower electronic states, and a free spin unless a note says otherwise. A hybrid gives the oxide the widest gap of these, and is the least suited to the metal. The learned potential PET-MAD tried it in 14 voids of this region, and relaxed 28 more starts around the best. r²SCAN relaxed 5 of the resulting forms. Before r²SCAN's lowest form was chosen, another learned potential relaxed 64 distortions of the best so far, and r²SCAN relaxed 3 of the new forms that it gave. The lattice is the clean stack's. Every formation energy includes r²SCAN's step to a 4×4×1 mesh, which is −0.00 eV. The oxide's band edges are its bulk's in the same functional, lined up by the potential at its inner atoms. A glass's lie in the tails of its bands. The cell is neutral, so any charge on the defect comes from the electrodes, whose Fermi level sets it. Every value is for this cell's 8.0 × 10¹³ defects per cm², with no correction to a lone defect. Inside the oxide that density favours smaller charges, lowers a positive defect's levels and raises a negative one's. No value has vibrations or temperature.", "known_errors": "Against 10 measured barriers for electrons, in stacks with stoichiometric interfaces, HSE06 was 1.34 eV off on average (42% of their size), mostly too low. That failed our check, as it did no better between like cases than predicting no change. Against 8 measured barriers for electrons, in stacks with oxidised interfaces, HSE06 was 0.80 eV off on average (25% of their size), mostly too low. That failed our check, as it did no better between like cases than predicting no change. A defect's shift of the barrier had the measured sign in 9 of 9 cases in HSE06, as a median over sites, though 7 of those medians were under 0.1 eV. No formation energy or size of a shift was checked. Where this model's barriers differ from a real gate's, a defect inside the oxide can take another charge there, and its energy differs by about its charge times that. In r²SCAN, doubling the cell's area (at one k-point) lowered the formation energies of charged defects inside the oxide by 0.07 to 0.21 eV in HfO₂ (four cases, averaging 3.5% of their mean size) and by 0.4 to 0.5 eV in SiO₂ (three, 23%). It moved two in amorphous Al₂O₃ by −0.1 and +0.7 eV, the second of which had rebuilt the small cell's glass, and two at an interface by up to 0.06 eV. A harder search, from other random starts, agreed within 0.02 eV in 22 of 23 sampled cases, and lowered one O vacancy in a glass by 1.4 eV (23%). Both used only PET-MAD. Further starts from another learned potential lowered 5 of 50 cases by over 0.1 eV, by a median of 0.4 eV (19%) and up to 4.8, and the method says whether this case had those. No search annealed, so a lower form can still be missed, above all in a glass.", "notes": ["The barrier's shift is this form's, and not the defect's in general. In r²SCAN another form, in which no atom has left its site, is 0.03 eV higher, and at this cell's density shifts it by +0.44 eV instead of +0.12."], "conventions": "A formation energy exchanges atoms with F₂ molecules. Edges and peaks count from the Fermi level, and the near atoms' places from the defect, with z rising through the oxide from interface 1 to 2. The barrier runs from the Fermi level to the oxide's conduction edge. The bands' shift fades towards a far electrode because the two are shorted. The barrier's shift follows that of the bands back to the nearer interface, and a positive one raises the electrode's effective work function. A peak is one in the density of Kohn–Sham states on the oxide's atoms near the defect, between −5 and +2.8 eV, and isn't a charge transition level. An orbital of both spins that lay wholly on those atoms would count as two states.", "formation_energy_eV": {"HSE06": -3.03, "LAK": -3.26, "r²SCAN": -3.24, "PBEsol": -2.85}, "shift_of_that_barrier_eV": {"HSE06": 0.12, "LAK": 0.12, "r²SCAN": 0.12, "PBEsol": 0.11}, "agreement_of_the_functionals": {"formation_energy": "the same sign in all, with a spread of 0.41 eV, or 13% of its mean size", "shift_of_the_barrier": "the same sign in all, with a spread of 0.01 eV, or 9% of its mean size"}, "relaxed_structure": {"r²SCAN": {"bonds_angstrom": {"F328": {"Al168": 1.71, "Ta116": 2.18}}, "new_bonds_between_host_atoms_angstrom": {"Ta123–O317": 2.04, "Al241–O317": 1.82}, "broken_bonds_angstrom": {"Al168–O317": 2.84}, "largest_move_of_a_host_atom_angstrom": {"within 5 Å": 1.46, "beyond": 0.23}, "near_atoms_angstrom": {"F328": [0.0, 0.0, 0.0], "Al168": [0.23, -0.61, 1.58], "Ta116": [-0.86, -0.56, -1.92], "O317": [-1.46, -1.81, -0.37], "O308": [1.24, 2.12, 0.07], "N122": [1.42, -0.02, -2.12], "O320": [-1.04, 0.32, 2.33], "O270": [1.79, 0.07, 2.15], "O238": [1.79, -2.21, -0.05], "N106": [-1.28, 1.65, -1.97], "O237": [-0.04, -2.33, 1.81], "Al233": [2.45, 1.38, 1.07], "Ta126": [1.06, 2.25, -1.78], "O215": [-3.26, 0.77, 0.34], "Al142": [-2.78, 0.11, 1.94], "Ta129": [1.88, -2.12, -1.93], "N111": [-0.22, -2.71, -2.2]}}}, "other_minima_without_the_electronic_search": {"r²SCAN": [{"eV_higher": 0.03, "bonded_to": "two Al"}, {"eV_higher": 0.08, "bonded_to": "two Al and one Ta"}, {"eV_higher": 0.13, "bonded_to": "two Ta"}, {"eV_higher": 0.18, "bonded_to": "one Al and one Ta"}, {"eV_higher": 0.27, "bonded_to": "one Al and one Ta"}]}, "electrons": {"HSE06": {"those_edges_as_the_layer_of_defects_shifts_them_eV": {"valence": -3.81, "conduction": 1.63}, "peaks_that_it_adds_in_that_gap": "none found", "bader_electrons_gained_by_the_electrode": -0.68, "bader_charges": {"F328": -0.87, "Al168": 2.58, "Ta116": 2.28}, "their_changes_from_the_clean_stack": {"Al168": 0.01, "Ta116": -0.1}, "spin_on_the_near_atoms_muB": 0.0, "shift_of_the_oxide's_bands_eV_by_distance_from_that_interface": {"5 Å": 0.1, "7 Å": 0.09, "10 Å": 0.08, "13 Å": 0.07, "16 Å": 0.05}}, "LAK": {"those_edges_as_the_layer_of_defects_shifts_them_eV": {"valence": -3.18, "conduction": 1.3}, "peaks_that_it_adds_in_that_gap": "none found", "bader_electrons_gained_by_the_electrode": -0.67, "bader_charges": {"F328": -0.88, "Al168": 2.6, "Ta116": 2.33}, "their_changes_from_the_clean_stack": {"Al168": 0.01, "Ta116": -0.12}, "spin_on_the_near_atoms_muB": 0.0, "shift_of_the_oxide's_bands_eV_by_distance_from_that_interface": {"5 Å": 0.09, "7 Å": 0.09, "10 Å": 0.08, "13 Å": 0.06, "16 Å": 0.05}}, "r²SCAN": {"those_edges_as_the_layer_of_defects_shifts_them_eV": {"valence": -3.06, "conduction": 1.32}, "peaks_that_it_adds_in_that_gap": "none found", "bader_electrons_gained_by_the_electrode": -0.65, "bader_charges": {"F328": -0.87, "Al168": 2.59, "Ta116": 2.24}, "their_changes_from_the_clean_stack": {"Al168": 0.01, "Ta116": -0.09}, "spin_on_the_near_atoms_muB": 0.0, "shift_of_the_oxide's_bands_eV_by_distance_from_that_interface": {"5 Å": 0.09, "7 Å": 0.09, "10 Å": 0.08, "13 Å": 0.06, "16 Å": 0.04}}, "PBEsol": {"those_edges_as_the_layer_of_defects_shifts_them_eV": {"valence": -2.76, "conduction": 0.86}, "peaks_that_it_adds_in_that_gap": "none found", "bader_electrons_gained_by_the_electrode": -0.63, "bader_charges": {"F328": -0.85, "Al168": 2.54, "Ta116": 2.13}, "their_changes_from_the_clean_stack": {"Al168": 0.01, "Ta116": -0.07}, "spin_on_the_near_atoms_muB": 0.0, "shift_of_the_oxide's_bands_eV_by_distance_from_that_interface": {"5 Å": 0.09, "7 Å": 0.08, "10 Å": 0.08, "13 Å": 0.06, "16 Å": 0.04}}}, "run_times": ["survey of an interstitial's places with the learned potential PET-MAD (328 atoms): 345 s on 16 vCPUs (AMD EPYC).", "search of the defect's forms with the learned potential PET-MAD (328 atoms): 545 s on 16 vCPUs (AMD EPYC).", "relaxation with r²SCAN, 9 runs (327 to 328 atoms): 197 to 1,412 s each on 16 vCPUs (AMD EPYC, AMD EPYC 9755, AMD EPYC 9R45, Intel Xeon, Intel Xeon 6975P-C).", "single point with r²SCAN, 2 runs (327 atoms): 277 to 877 s each on 32 vCPUs (AMD EPYC).", "relaxations with a learned potential, and not DFT (328 atoms): 16 s on one shared H100.", "single point with r²SCAN, 2 runs (328 atoms): 22 to 62 s each on one H100.", "single point with HSE06 (327 atoms): 200 s on one H200.", "single point with HSE06 (328 atoms): 283 s on one H100.", "single point with LAK (327 atoms): 797 s on 32 vCPUs (AMD EPYC).", "single point with LAK (328 atoms): 78 s on one H100.", "single point with PBEsol (327 atoms): 501 s on 32 vCPUs (AMD EPYC).", "single point with PBEsol (328 atoms): 46 s on one H100."]}